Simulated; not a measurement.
{"formula": "Zn2TaMoO6", "space_group": "P2_1/m", "property": "magnetic ordering temperature, exchange couplings and magnons", "method": {"name": "r²SCAN+U (U = 2.7 eV on Mo) fit to collinear orders' energies, with a classical Monte Carlo", "program": "The DFT code and UppASD 6.0.2", "known_error": "On oxides and fluorides with a U it was mostly too low, and came within a quarter of the measured ordering temperature for 7 of 9 in our first test but only 1 of 11 in a second, where it gave 0.1 to 2 times the measured one, and it was far too high for a ferromagnetic iodide."}, "notes": ["The couplings are from the energies of collinear orders, with the relaxed crystal held. 17 runs were made, in cells of up to 40 atoms. The k-meshes have 24 to 36 points.", "The Curie–Weiss temperature is much rougher than an ordering temperature, and can have the wrong sign where couplings compete.", "A coupling's neighbours are the number of such pairs that an atom of its first site has, on average.", "With the same couplings, quantum spins S would have mean-field and Curie–Weiss temperatures (S + 1)/S times as large as these classical ones.", "With a U the couplings and magnons may still be too strong. Classical spins order too low, which can hide that in the temperature.", "The values leave out spin–orbit coupling.", "The remaining notes are on the crystal's structure and ground state.", "The gap in r²SCAN+U may be too narrow, but a U on Mo or W can also open a gap in a crystal that is really a metal.", "r²SCAN+U can choose the wrong magnetic order, or give one to a crystal that really has none."], "caution": "Some of these results are doubtful; see the notes after them.", "structure": {"cell": {"a": 5.316, "b": 7.727, "c": 5.324, "beta": 91.67}, "sites": [["Zn", "2e", 0.0327, 0.25, 0.5042], ["Zn", "2e", 0.5189, 0.25, 0.9796], ["Ta", "2a", 0, 0, 0], ["Mo", "2d", 0.5, 0, 0.5], ["O", "2e", 0.3969, 0.25, 0.623], ["O", "2e", 0.9207, 0.25, 0.8768], ["O", "4f", 0.1619, 0.5666, 0.6851], ["O", "4f", 0.3217, 0.0686, 0.1531]], "relaxed_in": "r²SCAN+U (U = 2.7 eV on Mo)", "starting_structure": "a calculated one from the Alexandria database"}, "values": {"neel_temperature_K": 13, "mean_field_temperature_K": 32, "curie_weiss_temperature_K": -32, "model_keeps_the_order": true, "magnon_bandwidth_meV": 5.6, "fastest_magnon_speed_km_per_s": 3.5, "mean_spins_with_what_they_induce_μB": {"Mo": 3.0}, "chief_couplings": [{"pair": "Mo–Mo", "distance_Å": 3.86, "neighbours": 2, "spins": "opposed", "J_meV": -2.84}, {"pair": "Mo–Mo", "distance_Å": 7.41, "neighbours": 2, "spins": "opposed", "J_meV": -1.33}]}, "ground_state": {"method": "r²SCAN+U", "program": "dft", "energy_above_hull_meV_per_atom": 84, "magnetic_order": "antiferromagnetic"}, "notes_on_the_results": {"notes": ["They are fitted to E = −Σ J e·e over pairs of unit vectors, so a positive J favours parallel spins. There are 7 couplings, out to 7.7 Å, which take in those of longer bonds. Of the couplings, 5 are too small to tell from none, and taken as none. The fit has no separate term for one bond within that reach, at 7.63 Å, so its coupling is either missing or taken in by others. The fit misses the energies by 0.41 meV per spin, where those energies span 8.4 meV per spin. So large a misfit could hide weak couplings that matter, so the results are rough.", "All of one atom's couplings add up to: Mo +8.34 meV. In such a sum each counts as positive where it favours this order. In the model, parallel spins lie 8.3 meV per spin above this order, with the structure held.", "In the model this order is stable against every small turn, so no spiral, canting or other order lies lower.", "In one direction its order has next to no stiffness, since its layers or chains are hardly coupled or since couplings cancel, and a lone layer or chain of such spins never quite orders. So the Monte Carlo's figure is only an estimate: the temperature at which the order spreads across the finite sample that was simulated, or across one of its layers. Whether and where the real crystal orders would depend on its anisotropy and on quantum fluctuations, which are left out.", "The magnons are from linear spin-wave theory without anisotropy. The long waves' speed in the slowest direction couldn't be settled."]}, "run_times": {"this_property": ["r²SCAN+U single point, 16 runs (spin-polarised): from 7 s (20 atoms, 36 k-points) to 26 s (40 atoms, 3×3×3 k-mesh) on 16 vCPUs (AMD EPYC), summing to 4.4 min.", "r²SCAN+U single point (20 atoms, 36 k-points, spin-polarised): 26 s on 4 vCPUs (AMD EPYC).", "UppASD, classical Heisenberg Monte Carlo temperature scan with the model's ground state and spin waves (4 spins and 8 couplings per cell, supercells of some thousands of spins): 39 s on 16 vCPUs (AMD EPYC).", "Together these used 83 vCPU-minutes."]}}